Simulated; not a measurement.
{"step": "AlH(CH3)2I* → AlH(CH3)I* + CH3*", "face": "η₂-CuAl(001)", "about": "Part of a network of reactions for the thermal atomic layer deposition of CuAl on itself. The slab was cut from the crystal at rev-vdW-DF2's lattice (a = 12.064, b = 4.085, c = 6.914 Å), and is 11.3 Å thick, with its lowest 70% of atoms held and Al and Cu outermost. That cell is monoclinic, with β = 124.9°. In rev-vdW-DF2 it had the lowest surface energy of 43 endings of 6 low-index faces that aren't polar, each in its smallest cell, at chemical potentials midway between those of the film's equilibria with its two neighbouring solids. In rev-vdW-DF2's tests of this slab with Cl, CO and an adatom, a finer k-mesh than the energies' moved an energy of adsorption by up to 0.02 eV (1.6%), a wider cell (where the site was the same) by 0.01 eV (1.1%), and more held layers by 0.05 eV (3.6%), where the percentages are of those energies' mean size. The film is taken to be this form of the crystal, though it may grow in another, or be amorphous.", "method": "Plane-wave PAW DFT in our DFT code. rev-vdW-DF2 made the structures and vibrations, from starts that learned potentials proposed, and r²SCAN+rVV10, optB88-vdW and RPBE are single points on those structures. optB88-vdW is close kin to rev-vdW-DF2, so their agreement shows little, and RPBE has no dispersion, so it binds large fragments too weakly. A star marks what is adsorbed. Each fragment is alone in its cell on a clean face, where a film that grows is crowded and rough. Energies are electronic, with no zero-point energy unless they say so. The slab is Al60Cu55, with its lowest 80 atoms held, in a cell of 1.23 nm² by 30 Å, with a dipole correction. Its k-mesh is 2×2 shifted for structures and 3×3 shifted for energies, which are extrapolated from a Gaussian smearing of 0.2 eV. Each energy had a search for lower electronic states. rev-vdW-DF2's also tested for a magnet, and the other methods have spin only where it found one. Wavenumbers are with the slab held still, so by the reduced mass the stretch of a bond to one of its atoms is too low, by up to about half where that atom is much the lighter. Reactants and products are each at their lowest found, and apart, from runs that aren't among those timed here. Atoms count as bonded within 1.22 times the sum of their covalent radii plus 0.1 Å, and hollows of different stacking aren't told apart.", "search": "The learned potential PET-MAD began 18 scans and 40 guesses with the bonds half made, and refined the lowest, which it also tried at 24 other places. Another learned potential climbed from 32 copies of the lowest tops. DFT tried 4 of the lowest paths, and a lower one may exist. Moves between sites and conformers are taken to be faster than the step. One calculator jumped between all these structures, which is the likely cause of any warning on its trajectory's energy.", "known_errors": ["Against 15 barriers of small molecules on Ru, Rh, Ir and NiAl, derived from measurements (three are those of functionals that match molecular beams, one of them RPBE), the mean absolute error was 0.41 eV (46% of the mean size) in rev-vdW-DF2, 0.50 (55%) in r²SCAN+rVV10, 0.35 (39%) in optB88-vdW and 0.16 (18%) in RPBE. On average rev-vdW-DF2 put the 7 from the gas 0.56 eV (77%) too low, the 5 splittings on the surface 0.29 eV (31%) too low and the 3 recombinations 0.28 eV (22%) too high. In rev-vdW-DF2, 29 differences between them of over 0.2 eV (0.87 on average) were 58% off, and 86% had the right sign. So rev-vdW-DF2 missed our pass mark (0.2 eV and 25%, with differences under 50% off and 85% right in sign). RPBE met it. Trends between faces are barely tested. No measured case had a halogen, a precursor or a large ligand, or was on Mo or a silicide.", "In all 26 whole reactions that were checked against tabulated enthalpies (of metal halides, carbonyls and RuO₄), all four methods put the way from the gaseous precursor to the film too far uphill, by a mean 1.6 to 1.9 eV a molecule (47% to 57% of the mean size). Their spread doesn't show this error, and how it's shared among the steps is unknown.", "A random 162 steps were searched again on PET-MAD alone, about three times as hard and from another seed. In rev-vdW-DF2 its top was over 0.1 eV lower (about 14% of a typical barrier) in 24, and that much higher in 11. Only 10 of the lower ones were converged saddles that lead to the products, and those were at most 0.5 eV lower.", "As a test of the program alone, VASP made r²SCAN+rVV10 single points on the same structures for 1099 steps of smaller fragments without spin. Its barriers differed from our DFT code's by a mean 0.004 eV (0.6% of their mean size), and by at most 0.03."], "outcome": "The top is a saddle that was converged on DFT's forces, with a negative curvature along its mode. DFT relaxations from its two sides gave the structures before and after it. Those could stop at 0.05 eV/Å, so either may be a shelf and no true minimum. The saddle's mode hardly changes the reacting Al–C distance, so it's mainly another motion, such as a turn, a slide or an approach to the slab.", "top_above_the_reactants_eV": {"rev-vdW-DF2": 0.72, "r²SCAN+rVV10": 0.77, "optB88-vdW": 0.82, "RPBE": 0.86, "range": "0.14 eV, 18% of their mean size (0.10 eV without RPBE)"}, "reaction_energy_eV": {"rev-vdW-DF2": -0.46, "r²SCAN+rVV10": -0.46, "optB88-vdW": -0.42, "RPBE": -0.37, "range": "0.09 eV, 21% of their mean size (0.04 eV without RPBE)", "signs": "agree"}, "rates": {"about": "By transition-state theory, at kT/h over the highest in free energy of the top and the two sides, with no tunnelling, diffusion or count of equivalent paths. Where two fragments meet, a constant is per site, and is to be multiplied by both coverages. The adsorbate's atoms vibrate harmonically on a rigid slab, with imaginary modes and those under 50 cm⁻¹ raised to that, which understates the entropy of what is loosely bound.", "°C": [200, 300, 400], "forward": {"rev-vdW-DF2_zero_point_change_to_the_top_eV": -0.02, "rev-vdW-DF2_prefactor_over_the_top_at_300_°C_per_s": "4.1e+11", "log10_rate_constant_per_s": {"rev-vdW-DF2": [4.1, 5.4, 6.3], "r²SCAN+rVV10": [3.6, 5.0, 6.0], "optB88-vdW": [3.1, 4.6, 5.6], "RPBE": [2.6, 4.2, 5.3], "range": [1.5, 1.2, 1.0], "range_without_RPBE": [1.0, 0.8, 0.7]}}, "backward": {"rev-vdW-DF2_zero_point_change_to_the_top_eV": -0.01, "rev-vdW-DF2_prefactor_over_the_top_at_300_°C_per_s": "9.7e+11", "log10_rate_constant_per_s": {"rev-vdW-DF2": [-0.5, 1.7, 3.2], "r²SCAN+rVV10": [-0.9, 1.4, 2.9], "optB88-vdW": [-1.0, 1.2, 2.8], "RPBE": [-1.0, 1.3, 2.9], "range": [0.5, 0.5, 0.4], "range_without_RPBE": [0.5, 0.5, 0.4]}}}, "in_rev-vdW-DF2": {"apart": {"AlH(CH3)2I*": "H to 1 Al; I to 1 Al", "AlH(CH3)I*": "Al to 1 Al and 1 Cu; H to 1 Al; I to 1 Al", "CH3*": "C to 1 Al"}, "along_the_path": {"before": {"eV_against_the_top_on_the_structures_mesh": -0.3, "parting_Al1–C6_Å": 2.09, "bonded": "Al to 1 Al and 1 Cu; C to 1 Al; H to 1 Cu; I to 1 Al"}, "top": {"eV_against_the_top_on_the_structures_mesh": 0.0, "parting_Al1–C6_Å": 3.35, "bonded": "Al to 2 Al and 1 Cu; C to 1 Al; H to 1 Cu; I to 1 Al"}, "after": {"eV_against_the_top_on_the_structures_mesh": -0.43, "parting_Al1–C6_Å": 3.7, "bonded": "Al to 1 Al and 1 Cu; C to 1 Al; H to 1 Cu; I to 1 Al"}}, "at_the_top": {"bonds_to_the_slab_Å": {"Al1–Cu(s)": [2.42], "Al1–Al(s)": [2.92, 3.15], "C6–Al(s)": [2.01], "H10–Cu(s)": [1.69], "I11–Al(s)": [3.25]}, "own_bonds_Å": {"Al1–C2": 1.96, "Al1–H10": 1.74, "Al1–I11": 2.64}, "bader_charge_e": -0.82, "bader_charges_e": {"Al1": 1.9, "C2": -0.71, "C6": -0.68, "I11": -0.71}, "work_function_eV": {"clean": 4.09, "with_it": 4.17}, "d_band_centre_of_the_bonded_atoms_when_clean_eV": -3.45, "largest_move_of_a_slab_atom_Å": 0.44, "wavenumbers_cm-1": "27i 36 51 54 93 115 129 141 181 197 218 248 410 456 610 621 630 650 670 1063 1155 1173 1232 1372 1382 1399 1403 2901 2939 2976 3011 3014 3035", "structure_Å": "Al1 0.00 0.00 2.39; C2 0.40 0.70 4.17; H3 1.25 1.40 4.16; H4 0.66 -0.16 4.81; H5 -0.46 1.20 4.63; C6 0.16 3.34 2.18; H7 -0.56 2.99 2.93; H8 -0.03 4.41 2.02; H9 1.18 3.24 2.59; H10 1.28 -0.84 1.58; I11 -1.83 -1.89 2.69; Al(s) -1.57 -0.18 -0.06; Cu(s) 0.93 -0.01 0.15; Al(s) -0.05 2.44 0.39"}}, "run_times": ["a search for a fragment's poses with the learned potential PET-MAD (126 atoms): 862 s on 16 vCPUs (AMD EPYC).", "a search for a step's saddles with the learned potential PET-MAD (126 atoms): 1,679 s on 16 vCPUs (AMD EPYC).", "rev-vdW-DF2 search for a saddle and its ends in our DFT code, with the learned potential PET-MAD choosing the steps, 2 runs (126 atoms): 927 to 1,248 s each on 16 vCPUs (AMD EPYC).", "rev-vdW-DF2 relaxation of a slab in our DFT code (115 atoms): 109 s on 16 vCPUs (Intel Xeon).", "rev-vdW-DF2 single point on a slab in our DFT code, with a search for lower electronic states, 3 runs (115 to 126 atoms): 36 to 583 s each on 16 vCPUs (AMD EPYC, Intel Xeon).", "r²SCAN+rVV10 single point on a slab in our DFT code, with a search for lower electronic states, 2 runs (115 to 126 atoms): 228 to 485 s each on 16 vCPUs (AMD EPYC, Intel Xeon).", "optB88-vdW single point on a slab in our DFT code, with a search for lower electronic states, 2 runs (115 to 126 atoms): 64 to 135 s each on 16 vCPUs (AMD EPYC, Intel Xeon).", "RPBE single point on a slab in our DFT code, with a search for lower electronic states, 2 runs (115 to 126 atoms): 66 to 85 s each on 16 vCPUs (AMD EPYC).", "searches for saddles and their ends with a learned potential, and not DFT (126 atoms): 33 s on one shared H100.", "rev-vdW-DF2 force constants of an adsorbate by finite differences in our DFT code, 2 runs (126 atoms): 1,636 to 1,756 s each on 16 vCPUs (Intel Xeon)."]}